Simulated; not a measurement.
{"formula": "Cu2CdGeTe3Se", "space_group": "Cm", "property": "quasiparticle band gap", "method": {"name": "G₀W₀ from HSE06 with the DFT code's correction for the incomplete basis, without phonons or spin–orbit coupling", "program": "The DFT code, with the basis correction from", "known_error": "In our tests on 40 compounds of Cu, G₀W₀ from HSE06 with the basis correction and the self-energy's diagonal alone missed 27 measured band gaps by 0.2 eV on average (by 5% in the median) and by 0.9 at worst, and was too wide in 20 and too narrow in 7. It lay from 0.15 eV above to 0.96 eV above the 13 measured optical gaps, which excitons can lower, and differed from them by 14% in the median. Spin–orbit coupling was included in 1 of those tests."}, "notes": ["Spin–orbit coupling on Te can narrow the gap by tenths of an eV or more where its p or d states form a band edge, above all a degenerate one.", "Coordinates of k are in the reciprocal axes of the conventional cell."], "caution": "Some of these results are doubtful; see the notes after them.", "structure": {"cell": {"a": 8.552, "b": 8.569, "c": 7.204, "beta": 125.82}, "sites": [["Cu", "4b", 0, 0.2371, 0], ["Cd", "2a", 0.4844, 0, 0.4763], ["Ge", "2a", 0.0068, 0, 0.4819], ["Te", "2a", 0.628, 0, 0.2081], ["Te", "4b", 0.1345, 0.2369, 0.7635], ["Se", "2a", 0.0988, 0, 0.2198]], "relaxed_in": "r²SCAN+rVV10", "starting_structure": "a calculated one from the Open Quantum Materials Database"}, "values": {"band_gap_eV": 0.9, "gap_type": "indirect, but nearly direct", "valence_top_at": "Γ", "conduction_bottom_at": "zone-boundary point k = (1, 0, −0.5)", "least_direct_gap_eV": 0.92, "least_direct_gap_at": "Γ", "numerical_error_eV": 0.26, "quasiparticle_weight_at_valence_top": 0.75, "quasiparticle_weight_at_conduction_bottom": 0.77, "gap_between_the_same_states_in_HSE06_eV": 0.65, "gap_between_the_same_states_with_bare_exchange_eV": 6.0, "band_gap_with_spin_orbit_eV": null}, "ground_state": {"method": "r²SCAN+rVV10", "program": "dft", "energy_above_hull_meV_per_atom": 25, "band_gap_eV": 0.11, "band_gap_with_spin_orbit_eV": 0.0, "magnetic_order": "none"}, "notes_on_the_results": {"notes": ["Other k-points, in another valley or along a flat band, lie so near an edge in energy that whether the gap is direct is too close to tell. Taken at face value, the conduction band is 0.01 eV higher at Γ than at the zone-boundary point k = (1, 0, −0.5).", "On 64 k-points, with the screening and the empty bands cut off at 100 eV, G₀W₀'s gap is an unconverged 0.62 eV between the final edge states. Extrapolating the mesh, from 32 and 64 points, changes that by +0.06 eV. The DFT code's own correction for the incomplete basis, taken from two further runs on that finer mesh, one without it and one with it and with the program's own choice of bands and screening cutoff, changes it by +0.22 eV. The numerical error is about ±0.26 eV, mostly from the basis. The basis's share of that error isn't measured for this crystal, but is taken as 40% of the correction, and at least 0.25 eV.", "The compact d levels of Cu converge very slowly with the basis in GW, so where they form a band edge, the gap rests on the DFT code's correction for that basis, and may be off by a few tenths of an eV.", "The gap with spin–orbit coupling isn't given as a value. The coupling leaves r²SCAN with little or no gap. Adding its shifts all the same would leave 0.80 eV, which may be far out.", "As is usual, this G₀W₀ takes only the self-energy's diagonal, and linearises the quasiparticle equation. The weights Z are from the runs without the basis correction.", "The DFT code gives the quasiparticle levels and their correction for the basis, and our own scripts extrapolate them in k-points and interpolate them onto a denser mesh of k-points."]}, "run_times": {"this_property": ["G₀W₀@HSE06 quasiparticle energies with their ground state (8 atoms, 32 k-points, 554 bands, 100 eV screening cutoff): 54 s on 16 vCPUs (AMD EPYC).", "G₀W₀@HSE06 quasiparticle energies with their ground state (8 atoms, 4×4×4 k-mesh, 554 bands, 100 eV screening cutoff): 72 s on 60 vCPUs (Intel Xeon).", "r²SCAN+rVV10 single point with band energies, 2 runs (8 atoms, 5×5×5 k-mesh): 23 s (bands at 2 k-points) and 26 s (bands at 22 k-points) on 4 vCPUs (AMD EPYC).", "G₀W₀@HSE06 quasiparticle energies without the basis correction, with their ground state (8 atoms, 4×4×4 k-mesh, 554 bands, 100 eV screening cutoff): 6.2 min on 4 vCPUs (Intel Xeon).", "G₀W₀@HSE06 quasiparticle energies with the basis correction, with their ground state (8 atoms, 4×4×4 k-mesh, 354 bands, 100 eV screening cutoff): 4.7 min on 4 vCPUs (Intel Xeon).", "r²SCAN single point, 2 runs (8 atoms): 20 s (48 k-points) and 30 s (180 k-points) on 4 vCPUs.", "r²SCAN single point with band energies (8 atoms, 5×5×5 k-mesh, bands at 172 k-points): 20 s on 16 vCPUs (AMD EPYC).", "r²SCAN single point with band energies (8 atoms, 5×5×5 k-mesh, bands at 10 k-points): 22 s on 4 vCPUs (AMD EPYC).", "r²SCAN+SOC single point with band energies (8 atoms, 75 k-points, with a search for the band edges over many further k-points): 36 s on 16 vCPUs (AMD EPYC).", "r²SCAN single point with band energies (8 atoms, 5×5×5 k-mesh, bands at 2 k-points): 21 s on 4 vCPUs (AMD EPYC).", "Together these used 2.6 vCPU-hours."]}}